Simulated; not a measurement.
{"formula": "Pd12AlBi3", "space_group": "P4/mmm", "property": "plasma frequency and Fermi velocity", "method": {"name": "r²SCAN", "program": "The DFT code and BoltzTraP2 26.3.1", "known_error": "In our tests on 28 metals, its plasma frequencies missed the measured ones by 13% in the median and were mostly too high, most of all in the magnets Fe and FeSn, at 1.7 and 2.6 times the measured."}, "notes": ["BoltzTraP2 interpolated the bands from 1309 irreducible k-points. The sums over the Fermi surface are at 300 K, without spin–orbit coupling. The plasma frequency is Drude's, unscreened. All electrons are taken to have one mean free path λ, which isn't calculated. Correlations that make electrons heavier are left out."], "structure": {"cell": {"a": 4.058, "c": 16.074}, "sites": [["Pd", "1a", 0, 0, 0], ["Pd", "1b", 0, 0, 0.5], ["Pd", "2g", 0, 0, 0.2449], ["Pd", "4i", 0, 0.5, 0.1123], ["Pd", "4i", 0, 0.5, 0.3714], ["Al", "1c", 0.5, 0.5, 0], ["Bi", "1d", 0.5, 0.5, 0.5], ["Bi", "2h", 0.5, 0.5, 0.2389]], "relaxed_in": "r²SCAN", "starting_structure": "a calculated one from the Alexandria database"}, "values": {"plasma_frequency_eV": 3.1, "rms_fermi_velocity_1e5_m_per_s": 3.5, "resistivity_times_mean_free_path_1e-16_ohm_m2": 20.3, "lowest_plasma_frequency_eV": 2.37, "highest_plasma_frequency_eV": 3.41, "resistivity_times_mean_free_path_along_best_axis_1e-16_ohm_m2": 17.0, "resistivity_times_mean_free_path_along_worst_axis_1e-16_ohm_m2": 33.5}, "ground_state": {"method": "r²SCAN", "program": "dft", "energy_above_hull_meV_per_atom": 16, "magnetic_order": "none"}, "notes_on_the_results": {"notes": ["The plasma frequency is 3.41 eV in the ab plane and 2.37 along c, with a root mean square of 3.10. On their own k-mesh, these sums have 0.50 states per eV and atom at the Fermi level.", "The resistivity times λ is 17.0 × 10⁻¹⁶ Ω m² in the ab plane and 33.5 along c, with a harmonic mean of 20.3."]}, "run_times": {"this_property": ["r²SCAN single point with band energies, 10 runs (16 atoms, 196 k-points): from 11 s (bands at 40 k-points) to 1.9 min (bands at 320 k-points) on 16 vCPUs (AMD EPYC), summing to 6.8 min.", "BoltzTraP2, band interpolation and Boltzmann transport, 5 runs (16 atoms, 9 bands): from 3 s (40 irreducible k-points) to 14 s (1,309 irreducible k-points) on 4 vCPUs (AMD EPYC), summing to 31 s.", "Together these used 1.8 vCPU-hours."]}}